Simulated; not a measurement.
{"formula": "Ca2ScAlS5", "space_group": "Cmc2_1", "property": "electronic permittivity and Born charges", "method": {"name": "HSE06 perturbation theory, with the ions held, on the structure from r²SCAN", "program": "dft", "known_error": "In our tests of HSE06 on 19 crystals without moments, the electronic permittivity was typically 2% from the measured one, and at worst 35% too low."}, "notes": ["The indices and the reflectance, at normal incidence, hold well below the gap and above the vibrations, and the polarisability is by Clausius and Mossotti's relation. A single permittivity is a mean over directions, and the single index and the reflectance follow from the mean electronic permittivity. The principal indices are listed lowest first, and the birefringence is their spread.", "Tensors have x along a and y in the plane of a and b, and a Born tensor is that of the atom at its site's listed position, with a row for each direction of the field. An element's sites are numbered in the structure's order.", "The structure's stability wasn't tested in HSE06.", "The remaining notes are on the crystal's structure and ground state.", "The gap in r²SCAN is typically 20 to 30% too narrow, by our tests."], "caution": "Some of these results are doubtful; see the notes after them.", "structure": {"cell": {"a": 3.767, "b": 16.714, "c": 12.063}, "sites": [["Ca", "4a", 0, 0.1108, 0], ["Ca", "4a", 0, 0.131, 0.3512], ["Sc", "4a", 0, 0.2111, 0.6424], ["Al", "4a", 0, 0.4412, 0.2402], ["S", "4a", 0, 0.0476, 0.6347], ["S", "4a", 0, 0.2879, 0.9995], ["S", "4a", 0, 0.311, 0.2926], ["S", "4a", 0, 0.3583, 0.6694], ["S", "4a", 0, 0.4973, 0.9006]], "relaxed_in": "r²SCAN", "starting_structure": "a calculated one from the Alexandria database"}, "values": {"electronic_permittivity": 5.22, "refractive_index": 2.28, "principal_refractive_indices": [2.256, 2.282, 2.312], "birefringence": 0.056, "reflectance_below_the_gap": 0.153, "electronic_polarisability_Å3_per_formula_unit": 26.5, "electronic_permittivity_tensor": [[5.35, 0, 0], [0, 5.21, 0], [0, 0, 5.09]], "born_charges_e": [{"site": "Ca1", "mean": 2.57, "tensor": [[2.34, 0, 0], [0, 2.63, 0.25], [0, 0.25, 2.73]]}, {"site": "Ca2", "mean": 2.64, "tensor": [[2.53, 0, 0], [0, 2.65, -0.25], [0, 0.1, 2.75]]}, {"site": "Sc", "mean": 3.42, "tensor": [[4.23, 0, 0], [0, 3.37, -0.18], [0, -0.17, 2.67]]}, {"site": "Al", "mean": 2.51, "tensor": [[2.68, 0, 0], [0, 2.68, 0.19], [0, 0.31, 2.17]]}, {"site": "S1", "mean": -2.02, "tensor": [[-2.37, 0, 0], [0, -2.24, -0.08], [0, -0.06, -1.44]]}, {"site": "S2", "mean": -2.43, "tensor": [[-3.14, 0, 0], [0, -1.62, 0.16], [0, 0.08, -2.54]]}, {"site": "S3", "mean": -2.25, "tensor": [[-2.39, 0, 0], [0, -2.27, -0.13], [0, -0.15, -2.08]]}, {"site": "S4", "mean": -2.37, "tensor": [[-2.03, 0, 0], [0, -2.85, -0.09], [0, -0.14, -2.22]]}, {"site": "S5", "mean": -2.08, "tensor": [[-1.85, 0, 0], [0, -2.34, 0], [0, 0.12, -2.04]]}]}, "ground_state": {"method": "r²SCAN", "program": "dft", "energy_above_hull_meV_per_atom": 28, "magnetic_order": "none"}, "notes_on_the_results": {"notes": ["Those differ slightly, which adds to the error of any difference between the runs, and can by itself fail a check.", "The field's k-mesh was a little too coarse. So HSE06's response is corrected by two thirds of the change that r²SCAN shows from that mesh to a converged one, since HSE06's electronic permittivity changed by about that share in our tests. Uncorrected, the mean electronic permittivity is 5.18."]}, "run_times": {"this_property": ["HSE06 single point (18 atoms, 20 k-points): 38 s on 16 vCPUs (Intel Xeon).", "HSE06 DFPT permittivity and Born charges with their ground state (18 atoms, 20 k-points): 15 min on 32 vCPUs (Intel Xeon).", "r²SCAN DFPT permittivity and Born charges with their ground state (18 atoms, 20 k-points): 55 s on 16 vCPUs (Intel Xeon).", "r²SCAN DFPT permittivity and Born charges with their ground state (18 atoms, 81 k-points, further k-points of its own for the field's response): 46 s on 16 vCPUs (AMD EPYC).", "Together these used 8.8 vCPU-hours."]}}